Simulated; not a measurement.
{"subject": "wurtzite CdSe with Ga on 2.78% of the Cd sites (4.9×10²⁰ cm⁻³)", "series": ["Dopants on 2.78% of the Cd sites of wurtzite CdSe (4.9×10²⁰ cm⁻³)", "Ga on Cd in wurtzite CdSe"], "host": {"name": "wurtzite CdSe", "space_group": "P6_3mc", "conventional_vectors_ang": {"a": [2.158, 3.738, 0.0], "b": [2.158, -3.738, 0.0], "c": [0.0, 0.0, -7.043]}, "about": "Its lattice was relaxed beforehand in our DFT code, with r²SCAN+rVV10.", "conduction_edge_at": "Γ", "valence_edge_at": "Γ"}, "cell": {"about": "One neutral dopant in a periodic cell with the undoped lattice, so the dopants form an ordered array, all of them substitutional, with no pairs, clusters or compensating defects. It doesn't show whether so much can be dissolved, or how much of it would be active in a real sample. In particular, one neutral dopant can't form a negative DX centre by taking another's electron.", "formula": "Cd35Se36Ga", "nearest_dopants_apart_ang": 12.9, "vectors_ang": [[6.474, -11.214, 0.0], [-6.474, -11.214, 0.0], [0.0, 0.0, -14.086]]}, "structure": {"method": "r²SCAN in VASP 6.6.1 (our patched build), on a k-mesh of 3×3×3, through Γ, with our own optimiser. PBEsol first relaxed 6 starts with no symmetry in a cell of 72 atoms: the dopant on its site, with its neighbours moved out or in, with a bond broken in either of two ways, and shaken. r²SCAN then relaxed the lowest few there, each with the symmetry that it nearly had, and the best once more with no symmetry and a bond stretched. A form with less symmetry is taken only if it's lower by about 0.03 eV. In r²SCAN, a dopant whose valence differs from the replaced atom's began with a moment, and unless one is given lost it, or was lower without it. A hybrid's own relaxation, which wasn't run, might trap a carrier that this leaves free.", "site": "Cd site, beside 4 Se", "point_group": "3m", "keeps_the_site's_symmetry": true, "dopant's_move_ang": 0.0, "bonds_ang": ["Se 2.468", "Se 2.468", "Se 2.468", "Se 2.468"], "the_replaced_atom's_bonds_ang": ["Se 2.641", "Se 2.641", "Se 2.641", "Se 2.646"], "atoms_near_the_dopant_ang": ["Ga 0.000 0.000 0.000", "Se 0.000 0.000 2.468", "Se 0.000 2.329 -0.817", "Se -2.017 -1.165 -0.817", "Se 2.017 -1.165 -0.817"]}, "lattice_strain": {"method": "r²SCAN in VASP 6.6.1 (our patched build): the doped cell's stress, less the undoped cell's and corrected for the plane waves' cutoff and the forces left on its atoms, over the host's stiffness. This is the strain that would free the cell, to first order, averaged over the dopant's orientations. It includes the free carriers' own effect. The bands below are at the undoped lattice, and the gap's further change is the undoped host's under this strain, in r²SCAN.", "known_error": "Against measured lattices, for 17 dopants in Si, Ge, diamond, GaAs, GaSb and two oxides, the median error in the strain over the dopants' density was 0.25 Å³, or 9%, with every sign right, which passed our check. In those oxides, Nb's in SrTiO₃ was 1% too large, and Sn's in In₂O₃ 37% too small. It has no layered host.", "mean_linear_strain_percent": -0.025, "by_axis_percent": {"across c": -0.062, "along c": 0.05}, "linear_strain_over_the_dopants'_density_ang3": -0.51, "gap's_further_change_eV": -0.001}, "bands": {"method": "Each method is a self-consistent run in VASP 6.6.1 (our patched build) on the structure above, with a Gaussian smearing of 0.08 eV and no spin–orbit coupling. Our own script unfolds its orbitals by projecting them on the host's Bloch states. A doped cell's band edge is where most of the weight of the host's edge state has gone, so the dopant's own states may lie in the gap beyond it. Where the dopant splits degenerate states, an edge or valley is the mean of those that fold onto one k-point of the cell. Changes are from the same cell with no dopant, and an edge's own shift is against the mean potential at the cores of the host's atoms beyond the dopant's neighbours. A share on an atom is that of the weight within all the atoms' spheres. Carriers count as free where over half of their orbital (or 35%, if that gives a whole number of them) lies on the host's few states nearest the edge, or nearly all on its nearest dozen, and the edge itself holds some. Two filled orbitals that share one such state evenly count as one. The plane waves reach 430 eV, with the PAW files Cd_GW, Ga_d_GW and Se_GW. The undoped host's Fermi surface for that many carriers comes from fine k-meshes of its primitive cell, in the same method, at 0 K, and gives the rigid bands' values. The unfolded band's shift and slope at one pair of k-points then give the values with the dopant, and those with the same carriers in a uniform background in its place. Those points lie away from the array's Bragg planes, on HSE06's surface for the nearest of 0.5, 1, 2 or 3 carriers in the cell. An ordered array also slows an orbital just by mixing in the host's states that it folds nearby, as a random alloy wouldn't. So the slope is divided by that which the same mixture of up to 14 of the nearest would have in the rigid bands. The Fermi level and the edges keep the array's repulsion between those states, except among nearly level ones, whose mean is taken. The optical mass is ne²/ε₀ωp², with ωp unscreened, so a measured plasma edge lies lower by about √ε∞. It has no enhancement by phonons. None of these functionals has the carriers' dynamical screening, which narrows a real doped crystal's gap, and only the hybrid has part of their exchange. The absorption edge is the lowest vertical transition that the carriers don't block, whether or not it's allowed, with no excitons or band tails. The band that holds no carriers is taken to shift as its edge does. The array folds host states near the conduction edge onto each other, and the dopant's self-consistent potential mixes them. The scattering potential is the root-mean-square matrix element between those that first become nearly level, about 0.98 eV from the edge and 0.45 Å⁻¹ apart, times the cell's volume. Where a second band is nearly level at the same wavevector, the mean includes the element with it too, which may be zero by symmetry. In the Born approximation the rate of scattering between them goes as its square. It isn't a mobility, and says nothing of scattering between other states. It's left out where the dopant mixes them strongly with further levels.", "known_error": "The masses missed our check against measured plasma energies: for 10 pairs of host and dopant, HSE06's median error was 32%, and the meta-GGAs' 19 to 34%. In HSE06, Mo in In₂O₃ got no mass, and counts as a miss. P in Ge was within 1%, Sn in In₂O₃ about 10% too light, C in GaAs 45% too heavy, and Nb in SrTiO₃ 65% too light. Two labs' masses for Al in ZnO themselves differ by a factor of 1.8. The rise of the absorption edge, or of the Fermi level over the valence edge, missed our check: for 10 donors in oxides and GaN, HSE06's was always above the measured one, by a median of 0.24 eV, or 82%, and the meta-GGAs' by 0.23 to 0.29 eV. It had the right order in 39 of the 41 pairs of one lab's samples that differ by over 0.05 eV. The gap's narrowing by carriers missed our check: for Si in β-Ga₂O₃ and Zn in GaAs, HSE06 gave only about 12% of that inferred from measurements, and the meta-GGAs about 5%. In our tests on F in ZnO and Al in Si, a cutoff of 620 eV with finer grids moved the meta-GGAs' change of gap, Fermi level and mass by at most 1%. For Al in 54 atoms of Si, a finer k-mesh moved HSE06's by 3%, 1% and under 1%. The array's shape matters. For 147 dopants in two shapes of cell, scaled to one concentration, r²SCAN's change of gap differed by a median of 0.012 eV (28% of it), and for one in ten by over 0.04 eV, or more than its own size. Between two shapes of cell, for 120 donors and acceptors in r²SCAN, the dopant's effect on the Fermi level differed by a median of 0.006 eV (2% of its depth), and for one in ten by over 0.04 eV (9%). Its effect on the mass differed by under 4% of the mass for nine in ten.", "HSE06, a screened hybrid": {"k_mesh": "2×2×2, shifted off Γ", "spin": "It was run without spin.", "outcome": "Each dopant gives 1 free electron to the host's conduction band, or 4.9×10²⁰ cm⁻³.", "undoped_gap_eV": 1.559, "gap_change_eV": -0.12, "conduction_edge": {"shift_eV": -0.157, "weight_kept_percent": 95, "on_the_dopant_percent": 4.3}, "valence_edge": {"shift_eV": -0.037, "weight_kept_percent": 96, "on_the_dopant_percent": 0.1}, "free_electrons": {"with_the_dopant": {"fermi_level_above_the_conduction_edge_eV": 1.085, "fermi_level_above_the_valence_edge_eV": 2.525, "absorption_edge's_rise_eV": 1.118, "optical_mass_in_electron_masses": 0.322, "unscreened_plasma_energy_eV": 1.45}, "undoped_in_a_uniform_background": {"gap_change_eV": -0.058, "fermi_level_above_the_conduction_edge_eV": 1.124, "absorption_edge's_rise_eV": 1.219, "optical_mass_in_electron_masses": 0.311, "unscreened_plasma_energy_eV": 1.47}, "undoped_with_rigid_bands": {"fermi_level_above_the_conduction_edge_eV": 1.107, "absorption_edge's_rise_eV": 1.259, "optical_mass_in_electron_masses": 0.314, "optical_mass_by_axis": {"across c": 0.326, "along c": 0.293}, "unscreened_plasma_energy_eV": 1.46, "states_at_the_fermi_level_per_eV_cm3": 1e+21}}, "band_at_the_fermi_surface": {"slope_over_the_undoped_band's": 0.98, "with_only_the_seven_nearest_put_down_to_the_array": 0.95, "with_the_array's_own_slowing": 0.91, "weight_kept_percent": 83, "on_the_dopant_percent": 8.8, "mostly_in_its_shell": "s", "on_the_replaced_atom_when_undoped_percent": 1.3}, "scattering_potential_for_electrons_eV_ang3": 240.0}, "r²SCAN, a meta-GGA": {"k_mesh": "4×4×4, shifted off Γ", "spin": "It was run without spin.", "outcome": "Each dopant gives 1 free electron to the host's conduction band, or 4.9×10²⁰ cm⁻³.", "undoped_gap_eV": 1.123, "gap_change_eV": -0.083, "conduction_edge": {"shift_eV": -0.118, "weight_kept_percent": 95, "on_the_dopant_percent": 4.5}, "valence_edge": {"shift_eV": -0.035, "weight_kept_percent": 95, "on_the_dopant_percent": 0.1}, "free_electrons": {"with_the_dopant": {"fermi_level_above_the_conduction_edge_eV": 1.053, "fermi_level_above_the_valence_edge_eV": 2.092, "absorption_edge's_rise_eV": 1.112, "optical_mass_in_electron_masses": 0.35, "unscreened_plasma_energy_eV": 1.39}, "undoped_in_a_uniform_background": {"gap_change_eV": -0.014, "fermi_level_above_the_conduction_edge_eV": 1.1, "absorption_edge's_rise_eV": 1.229, "optical_mass_in_electron_masses": 0.332, "unscreened_plasma_energy_eV": 1.43}, "undoped_with_rigid_bands": {"fermi_level_above_the_conduction_edge_eV": 1.096, "absorption_edge's_rise_eV": 1.239, "optical_mass_in_electron_masses": 0.332, "optical_mass_by_axis": {"across c": 0.344, "along c": 0.31}, "unscreened_plasma_energy_eV": 1.42, "states_at_the_fermi_level_per_eV_cm3": 1.1e+21}, "rigid_bands'_change_with_spin_orbit_coupling": {"fermi_level's_depth_eV": 0.002, "optical_mass_percent": 0}}, "band_at_the_fermi_surface": {"slope_over_the_undoped_band's": 0.95, "with_only_the_seven_nearest_put_down_to_the_array": 0.92, "with_the_array's_own_slowing": 0.86, "weight_kept_percent": 78, "on_the_dopant_percent": 10.0, "mostly_in_its_shell": "s", "on_the_replaced_atom_when_undoped_percent": 1.3}}, "TASK, a meta-GGA made for band gaps": {"k_mesh": "4×4×4, shifted off Γ", "spin": "It was run without spin.", "outcome": "Each dopant gives 1 free electron to the host's conduction band, or 4.9×10²⁰ cm⁻³.", "undoped_gap_eV": 2.102, "gap_change_eV": -0.129, "conduction_edge": {"shift_eV": -0.163, "weight_kept_percent": 92, "on_the_dopant_percent": 6.7}, "valence_edge": {"shift_eV": -0.034, "weight_kept_percent": 96, "on_the_dopant_percent": 0.1}, "free_electrons": {"with_the_dopant": {"fermi_level_above_the_conduction_edge_eV": 0.868, "fermi_level_above_the_valence_edge_eV": 2.841, "absorption_edge's_rise_eV": 0.882, "optical_mass_in_electron_masses": 0.379, "unscreened_plasma_energy_eV": 1.33}, "undoped_in_a_uniform_background": {"gap_change_eV": -0.042, "fermi_level_above_the_conduction_edge_eV": 0.964, "absorption_edge's_rise_eV": 1.065, "optical_mass_in_electron_masses": 0.338, "unscreened_plasma_energy_eV": 1.41}, "undoped_with_rigid_bands": {"fermi_level_above_the_conduction_edge_eV": 0.955, "absorption_edge's_rise_eV": 1.098, "optical_mass_in_electron_masses": 0.34, "optical_mass_by_axis": {"across c": 0.357, "along c": 0.31}, "unscreened_plasma_energy_eV": 1.41, "states_at_the_fermi_level_per_eV_cm3": 1.1e+21}}, "band_at_the_fermi_surface": {"slope_over_the_undoped_band's": 0.9, "with_only_the_seven_nearest_put_down_to_the_array": 0.84, "with_the_array's_own_slowing": 0.74, "weight_kept_percent": 62, "on_the_dopant_percent": 18.0, "mostly_in_its_shell": "s", "on_the_replaced_atom_when_undoped_percent": 1.5}, "notes": ["The mass with the dopant is rough, and may change much with the cell, since the band keeps only 62% of its weight at the sampled k-points."]}, "LAK, a meta-GGA made for gaps and bonding": {"k_mesh": "4×4×4, shifted off Γ", "spin": "It was run without spin.", "outcome": "Each dopant gives 1 free electron to the host's conduction band, or 4.9×10²⁰ cm⁻³.", "undoped_gap_eV": 1.471, "gap_change_eV": -0.083, "conduction_edge": {"shift_eV": -0.116, "weight_kept_percent": 94, "on_the_dopant_percent": 4.9}, "valence_edge": {"shift_eV": -0.033, "weight_kept_percent": 95, "on_the_dopant_percent": 0.1}, "free_electrons": {"with_the_dopant": {"fermi_level_above_the_conduction_edge_eV": 0.972, "fermi_level_above_the_valence_edge_eV": 2.359, "absorption_edge's_rise_eV": 1.029, "optical_mass_in_electron_masses": 0.354, "unscreened_plasma_energy_eV": 1.38}, "undoped_in_a_uniform_background": {"gap_change_eV": -0.003, "fermi_level_above_the_conduction_edge_eV": 1.017, "absorption_edge's_rise_eV": 1.155, "optical_mass_in_electron_masses": 0.337, "unscreened_plasma_energy_eV": 1.41}, "undoped_with_rigid_bands": {"fermi_level_above_the_conduction_edge_eV": 1.016, "absorption_edge's_rise_eV": 1.157, "optical_mass_in_electron_masses": 0.337, "optical_mass_by_axis": {"across c": 0.348, "along c": 0.316}, "unscreened_plasma_energy_eV": 1.41, "states_at_the_fermi_level_per_eV_cm3": 1.1e+21}}, "band_at_the_fermi_surface": {"slope_over_the_undoped_band's": 0.95, "with_only_the_seven_nearest_put_down_to_the_array": 0.92, "with_the_array's_own_slowing": 0.86, "weight_kept_percent": 78, "on_the_dopant_percent": 11.0, "mostly_in_its_shell": "s", "on_the_replaced_atom_when_undoped_percent": 1.3}}, "agreement": "The methods agree on the number of free carriers. At the undoped lattice the gap narrows in HSE06, r²SCAN, TASK and LAK. Against the rigid bands', the optical mass changes by no more than 8% in HSE06, r²SCAN and LAK, and rises in TASK. That difference may be due to the correction for the array, rather than to the functionals."}, "run_times": ["PBEsol relaxation of a doped cell in VASP, 6 runs (72 atoms): 227 to 796 s each on 16 vCPUs (AMD EPYC, Intel Xeon).", "r²SCAN relaxation of a doped cell in VASP, 2 runs (72 atoms): 1,896 to 9,208 s each on 32 vCPUs (AMD EPYC, Intel Xeon).", "r²SCAN bands of the doped cell in VASP (72 atoms): 1,812 s on 32 vCPUs (AMD EPYC).", "r²SCAN stress of the doped cell in VASP (72 atoms): 2,526 s on 32 vCPUs (AMD EPYC).", "r²SCAN stress of the undoped cell in VASP (72 atoms): 2,081 s on 32 vCPUs (AMD EPYC).", "r²SCAN bands of the undoped cell in VASP (72 atoms): 1,577 s on 32 vCPUs (AMD EPYC).", "r²SCAN bands of the undoped cell with carriers in a uniform background in VASP (72 atoms): 1,336 s on 32 vCPUs (AMD EPYC).", "TASK bands of the doped cell in VASP (72 atoms): 3,484 s on 32 vCPUs (AMD EPYC).", "TASK bands of the undoped cell in VASP (72 atoms): 1,347 s on 32 vCPUs (AMD EPYC).", "TASK bands of the undoped cell with carriers in a uniform background in VASP (72 atoms): 1,721 s on 32 vCPUs (AMD EPYC).", "LAK bands of the doped cell in VASP (72 atoms): 1,725 s on 32 vCPUs (AMD EPYC).", "LAK bands of the undoped cell in VASP (72 atoms): 1,679 s on 32 vCPUs (Intel Xeon).", "LAK bands of the undoped cell with carriers in a uniform background in VASP (72 atoms): 1,515 s on 32 vCPUs (AMD EPYC).", "HSE06 bands of the doped cell in VASP (72 atoms): 12,265 s on 32 vCPUs (AMD EPYC).", "HSE06 bands of the undoped cell in VASP (72 atoms): 13,671 s on 32 vCPUs (AMD EPYC).", "HSE06 bands of the undoped cell with carriers in a uniform background in VASP (72 atoms): 11,523 s on 32 vCPUs (Intel Xeon)."]}